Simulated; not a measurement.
{"formula": "Ni3PdPt3", "space_group": "R-3", "property": "magnetocrystalline anisotropy and orbital moments", "method": {"name": "r²SCAN with spin–orbit coupling, in the projected form, by second variation, summed by tetrahedra, without the spins' canting", "program": "dft", "known_error": "On 20 ferromagnetic metals in our tests, given their measured structures and orders, it had the measured easy direction for 16 and the anisotropy constant within a factor of two for 10, but another order can reverse its sign. r²SCAN has no unique form for spins that can tilt. On 60 random magnets with small cells, in the DFT code but with smearing, older PAW data and coarser k-meshes, the spin–orbit part in its multicollinear form, which we trust less, differed from the projected form's by a median of 21%, and had the other sign for 6."}, "notes": ["With so heavy an element, second variation can be a third off a self-consistent result.", "The anisotropy is for 0 K, and includes the dipolar energy. We haven't tested the orbital moments against measurements.", "The remaining notes are on the crystal's structure and ground state.", "r²SCAN can give a metal moments that are too large, or that the real one lacks, and can choose the wrong order."], "values": {"anisotropy_constant_MJ_per_m3": -0.53, "anisotropy_energy_meV_per_magnetic_atom": -0.1, "easy_plane_at_right_angles_to": "c", "direction_is_clear_of_the_k_point_error": true, "field_that_turns_it_out_of_the_plane_T": 2.6, "spin_magnetisation_T": 0.5, "orbital_moments_μB": {"spins along c": {"Ni": 0.023, "Pd": 0.008, "Pt": 0.095}, "spins along a": {"Ni": 0.04, "Pd": 0.01, "Pt": 0.093}}}, "structure": {"cell": {"a": 7.084, "c": 13.008}, "sites": [["Ni", "18f", 0.0427, 0.2301, 0.4199], ["Pd", "6c", 0, 0, 0.2568], ["Pt", "18f", 0.035, 0.2449, 0.9167]], "relaxed_in": "r²SCAN", "starting_structure": "a calculated one from the Alexandria database"}, "ground_state": {"method": "r²SCAN", "program": "dft", "energy_above_hull_meV_per_atom": 54, "magnetic_order": "ferromagnetic"}, "notes_on_the_results": {"notes": ["Spin–orbit coupling is added to the collinear state by second variation. In r²SCAN the spin moments within atomic spheres are Ni 1.02, Pd 0.26, Pt 0.34 μB. The magnetic atoms are taken to be those of Ni.", "The spins lie in the plane at right angles to c. Along c they cost 0.104 meV per magnetic atom more, so K = −0.53 MJ/m³, to within about 0.14 from the k-points and how they are summed.", "In meV per magnetic atom, the energy along a less that along c is made of −0.146 from spin–orbit coupling in second variation with smearing, +0.041 from removing the smearing and +0.001 from the dipolar fields between the atoms (without a sample's shape). Half the change in each element's spin–orbit energy is Ni −0.175, Pd +0.170, Pt −0.222. That splits what two elements cause together equally between them, and would add up to the first part if second order were exact. Here the shares add up to −0.227, which is far from it, so they are at best a rough guide to which element causes the anisotropy.", "Orbital moments are means over a site's atoms, projected on orthogonalised (Löwdin) atomic orbitals, in second variation, and positive where parallel to the atom's spin.", "As a magnet it has no easy axis, and so no magnetic hardness.", "The dipolar part is summed over the spin density of the run without spin–orbit coupling. It leaves out each atom's field on itself, taking an atom to be all the points that lie nearest to it.", "In its projected form, r²SCAN sees the spin density only along the direction that is being tested, so a tilt of the spins away from that direction has no exchange field. Symmetry lets the spins cant when they lie along some of these directions. The projected form leaves out the energy of that canting, which can exceed the whole anisotropy, and reverse its sign.", "By the DFT code's own check, second variation's spin–orbit part may be off even in sign, through terms of higher order in the coupling or too coarse a k-mesh.", "The finest k-mesh has 6,561 points. The directions' energies are summed on it by tetrahedra, which have no smearing but converge more slowly with the k-mesh. The density, the spin and orbital moments and the elements' shares have a Gaussian smearing of 0.1 eV. The PAW data and the cutoff, of 627 eV, are the defaults of the DFT code."]}, "run_times": {"this_property": ["r²SCAN single point (14 atoms, 243 k-points, spin-polarised): 64 s on 8 vCPUs (Intel Xeon).", "NumPy and SciPy, dipolar sum over the spin density: 8 s on 8 vCPUs (Intel Xeon).", "r²SCAN single point with force-theorem magnetic anisotropy, continued from the converged state, 2 runs (14 atoms, 243 k-points, spin-polarised): 14 min (1,944-point k-mesh for the non-self-consistent bands) and 32 min (6,561-point k-mesh for the non-self-consistent bands) on 8 vCPUs (Intel Xeon).", "Together these used 6.2 vCPU-hours."]}}